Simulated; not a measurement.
{"formula": "Zr4NbC5", "space_group": "I4/mmm", "property": "Bader charges", "method": {"name": "r²SCAN, with Bader's analysis of the density", "program": "our DFT code", "known_error": "In our tests on over 100 crystals, our DFT code's and VASP's mean charges of an element differed by 0.01 e in the median, and by about 0.3 e at most, in perchlorates, where our DFT code's match a calculation with all the electrons."}, "notes": ["Sites are numbered by element in the order of the structure's list, and are given only where an element's atoms differ by 0.05 e or more.", "A Bader charge is not an oxidation state: in a salt it's usually smaller, and in an alloy it also counts how the atoms share the space.", "Our own script averages the atoms' charges, and gives any maximum of the density on a bond between two like atoms of a non-metal or metalloid to those atoms.", "Electrons between the atoms, as in an electride, count as an atom's unless the density has a maximum there."], "structure": {"cell": {"a": 3.3, "c": 23.276}, "sites": [["Zr", "4e", 0, 0, 0.1995], ["Zr", "4e", 0, 0, 0.4015], ["Nb", "2a", 0, 0, 0], ["C", "2b", 0, 0, 0.5], ["C", "4e", 0, 0, 0.0963], ["C", "4e", 0, 0, 0.3007]], "relaxed_in": "r²SCAN", "starting_structure": "a calculated one, made by putting other elements into a structure from the Materials Project or the Crystallography Open Database and relaxing it with the learned potential PET-OMat"}, "values": {"mean_charges_e": {"Zr": 2.0, "Nb": 1.88, "C": -1.97}, "charges_of_unlike_sites_e": {"C1": -1.87, "C2": -1.97, "C3": -2.02}, "mean_basin_volumes_Å3": {"Zr": 11.3, "Nb": 11.6, "C": 14.0}}, "ground_state": {"method": "r²SCAN", "program": "our DFT code", "energy_above_hull_meV_per_atom": 17, "magnetic_order": "none"}, "run_times": {"this_property": ["Our DFT code, r²SCAN single point with Bader charges (10 atoms, 675 k-points): 14 s on 4 vCPUs (AMD EPYC)."]}}